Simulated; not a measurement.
{"formula": "BaGeO3", "space_group": "C2/c", "property": "point defect", "of": {"defect": "Cl on O's site", "site": ["O", "8f", 0.2212, 0.4085, 0.3885]}, "method": {"name": "DD-RSH-CAM supercell at one k-point, with the atoms held where r²SCAN left them after a search in PBEsol, and corrected for its size", "program": "VASP 6.6.1, with our DFT code for the band gap and the permittivities, and pydefect 0.10.1 for the correction", "known_error": "Seventeen donors' levels were 0.19 eV from measured ones on average, but the six deeper than 0.1 eV were 0.4 off and the worst 1.7."}, "notes": ["In our tests on nine oxides of Zn, Cd or main-group metals, DD-RSH-CAM's gap was always wider than the measured one, by 0.7 eV on average. So this gap may be too wide, and levels may lie nearer one edge or both than is given.", "The remaining notes are on the crystal's structure and ground state.", "The gap in r²SCAN is typically 20 to 30% too narrow, by our tests."], "caution": "Some of these results are doubtful; see the notes after them.", "structure": {"cell": {"a": 13.221, "b": 7.651, "c": 11.681, "beta": 111.69}, "sites": [["Ba", "4c", 0.25, 0.25, 0], ["Ba", "8f", 0.0869, 0.2404, 0.4993], ["Ge", "4e", 0, 0.8319, 0.25], ["Ge", "8f", 0.1243, 0.4577, 0.2468], ["O", "4e", 0, 0.3635, 0.25], ["O", "8f", 0.0479, 0.069, 0.8919], ["O", "8f", 0.1093, 0.3078, 0.7484], ["O", "8f", 0.1253, 0.409, 0.1037], ["O", "8f", 0.2212, 0.4085, 0.3885]], "relaxed_in": "r²SCAN", "starting_structure": "a calculated one from the Alexandria database"}, "values": {"host_band_gap_eV": 7.74, "stable_charges": [1, -1], "transition_levels": [{"charges": "+1/-1", "above_valence_band_eV": 5.24, "below_conduction_band_eV": 2.51}]}, "ground_state": {"method": "r²SCAN", "program": "our DFT code", "energy_above_hull_meV_per_atom": 0, "magnetic_order": "none"}, "notes_on_the_results": {"notes": ["Charges from +1 to −1 were calculated, in a supercell of 90 atoms whose images lie 11.7 Å apart. There, at one mean-value k-point, away from Γ, VASP relaxed 13 defect structures with PBEsol, and then, with r²SCAN, the best at each charge that the defect held. A relaxation stops, often at its first step in the second functional, once it is predicted to gain under 4 meV more in the first or 8 meV in the second, and that gain is counted. One that runs out of steps may have up to 50 meV left. The size correction (after Kumagai and Oba) uses a static permittivity of 7.2 to 8.8 by axis. Of three sites it is on the one that is lowest at a charge of +1, by 0.03 and 1.13 eV in PBEsol. Its other charges were started only there, and on another site its levels may differ. Of the five sites that O has, only three were calculated.", "VASP then ran DD-RSH-CAM on three of the defect's structures and on the perfect cell, with the atoms held. Those are the states that were stable in r²SCAN or might become so, and the hybrid hasn't tested any other charge. The valence-band top is the perfect cell's highest level, moved by r²SCAN's step from its k-point to the true top, and the gap of 7.7 eV is DD-RSH-CAM's by our DFT code. DD-RSH-CAM's share of exact exchange falls from 100% at short range to 34% at long range, which is the inverse of the crystal's electronic permittivity, and is half way between at 0.4 Å.", "As the Fermi level rises through the gap, the defect's charge goes from +1 to −1. (+1/−1) lies 5.24 eV above the valence-band top and 2.51 eV below the conduction-band bottom. It takes more than one electron at once (negative U), and there the charge 0 lies 0.48 eV higher.", "Counting from the valence-band top, the study from r²SCAN's energies, in HSE06's gap of 5.4 eV, has (+1/−1) at 3.18 eV. That puts (+1/−1) 2.24 eV below HSE06's conduction-band bottom.", "At a charge of +1, it has 1 Ge at 2.16 Å and 1 Ba at 2.91 Å, where O had 1 Ge at 1.72 Å and 1 Ba at 2.64 Å, and lies 0.3 Å off the site. At a charge of −1, it has 3 Ge at 2.90 to 2.97 Å, 8 O at 3.04 to 3.33 Å and 6 Ba at 3.42 to 3.82 Å, where O had 1 Ge at 1.72 Å, 2 Ba at 2.64 to 2.86 Å and 2 O at 2.79 to 3.09 Å, and lies 2.8 Å off the site.", "At a charge of 0, DD-RSH-CAM leaves a force of 1.8 eV/Å, net of any in the perfect cell, on an atom of a localised state that misses being stable by 0.48 eV, so that state might gain up to some tenths of an eV by relaxing.", "At a charge of −1 it has moved so far that it is really an interstitial beside a vacancy. Only the nearest neighbours are listed, so longer bonds may be left out."]}, "run_times": {"this_property": ["Our DFT code, r²SCAN DFPT permittivity and Born charges with their ground state (30 atoms, 18 k-points, further k-points of its own for the field's response): 48 s on 16 vCPUs (AMD EPYC).", "Our DFT code, RPA@r²SCAN dielectric matrix at one q-point with its ground state (30 atoms, 1 k-point, 2,290 empty bands, 100 eV screening cutoff): 57 s on 16 vCPUs (AMD EPYC).", "Our DFT code, DD-RSH-CAM single point (30 atoms, 15 k-points): 5.1 min on 16 vCPUs (Intel Xeon).", "Our DFT code, DD-RSH-CAM's screened stand-in single point with band energies (30 atoms, 15 k-points, bands at 1 k-point): 11 min on 16 vCPUs (Intel Xeon).", "Our DFT code, r²SCAN single point (30 atoms, 18 k-points): 13 s on 4 vCPUs (AMD EPYC).", "Our DFT code, HSE06 single point with band energies (30 atoms, 15 k-points, bands at 1 k-point): 3.1 min on 16 vCPUs (AMD EPYC).", "Our DFT code, r²SCAN single point with band energies (30 atoms, 42 k-points, bands at 4 k-points): 9 s on 16 vCPUs (AMD EPYC).", "Our DFT code, r²SCAN DFPT Γ-point phonons, permittivity and Born charges with their ground state (30 atoms, 18 k-points, further k-points of its own for the field's response): 1.8 min on 16 vCPUs (AMD EPYC).", "pydefect, finite-size charge corrections, 14 runs: 2 to 3 s each on 4 vCPUs (AMD EPYC), summing to 32 s.", "Its runs, timed or not, include those on the perfect crystal, and the semilocal search for the defect's structures."]}}